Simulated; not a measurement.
{"formula": "Zr2InGa2", "space_group": "P4/mbm", "property": "optical response and colour of a metal", "method": {"name": "r²SCAN", "program": "dft", "known_error": "In our tests on 21 metals, its reflectance near 633 nm missed the measured one by 4 percentage points in the median, but by 19 to 28 in copper, TiN and AuAl₂, and in an earlier test by 38 in VN."}, "notes": ["The spectrum is that of independent particles, without local fields or spin–orbit coupling. The free electrons' damping isn't calculated, but taken as 0.1 eV. The transitions between bands are smeared by 0.1 eV, and their lifetimes, which would smooth peaks and dips, are left out.", "A reflectance is a flat surface's at normal incidence, and the colour is that of its mirror reflection in daylight. They and ε are means over polarisations. The film is free-standing and has that mean ε, and the sunlight is AM1.5G. The sphere is far smaller than the wavelength, and a value for a range is a mean over photon energy. The dip is the lowest clear local minimum from 390 to 750 nm, and its place is only rough.", "The lowest plasmon is taken as the first energy at which ε₁ rises through zero with an ε₂ under 2, or under 5 if that zero is sharp. The strongest peak of energy loss can lie far higher. Over 8 eV ε₁ often grazes zero, so the plasmon can be many eV wide, and another zero could have counted. Its energy hasn't been tested against measurement."], "structure": {"cell": {"a": 6.957, "c": 3.998}, "sites": [["Zr", "4g", 0.177, 0.677, 0], ["In", "2b", 0, 0, 0.5], ["Ga", "4h", 0.3766, 0.8766, 0.5]], "relaxed_in": "r²SCAN", "starting_structure": "a calculated one from the Alexandria database"}, "values": {"unscreened_plasma_energy_of_free_electrons_eV": 2.7, "least_unscreened_plasma_energy_over_polarisations_eV": 2.22, "polarisation_of_plasmon_and_onset": "along c", "lowest_plasmon_eV": 14.96, "interband_onset_eV": null, "reflectance_percent": {"450 nm": 52, "550 nm": 49, "633 nm": 50, "650 nm": 51}, "permittivity_at_633_nm": {"ε1": 7.4, "ε2": 21}, "dip_in_reflectance": {"wavelength_nm": 510, "reflectance_percent": 48}, "interband_ε2": {"0.5 eV": 36, "0.75 eV": 32, "1 eV": 27, "1.25 eV": 24, "1.5 eV": 23, "2 eV": 20, "3 eV": 19, "5 eV": 11}, "colour_CIELAB": {"L*": 75, "a*": 2, "b*": -3, "C*": 3}, "sunlight_absorbed_by_an_opaque_piece_percent": 48, "daylight_through_a_10_nm_film_percent": 22, "width_of_hyperbolic_range_eV": 0.0, "absorption_of_a_small_sphere_in_water_um2_per_um3": {"400 to 700 nm": 11, "700 to 1350 nm": 4.5}, "mean_interband_ε2_from_800_to_2500_nm": 28}, "ground_state": {"method": "r²SCAN", "program": "dft", "energy_above_hull_meV_per_atom": 30, "magnetic_order": "none"}, "notes_on_the_results": {"notes": ["The free electrons' plasma energy is 2.70 eV (2.2 across c and 3.5 along c). The plasmon is given for light polarised along c, where the crystal conducts best. That polarisation's ε₁ first rises through zero at 0.73 eV, but with an ε₂ of 20 that is too damped to count as a plasmon. The lowest zero that is sharp, or has little loss, is the plasmon at 14.96 eV.", "For light polarised along c, the ε₂ of the transitions between bands is already over 1 at 0.3 eV, the lowest energy that is looked at, so no onset is given. A clear window, in which it stays under 1 just above the plasmon, is looked for only where the plasmon lies under 5 eV.", "The absorption of a small sphere of it in water has no strong, clear peak between 0.5 and 5 eV, but rises to 47 μm² per μm³ by 5 eV. The sphere's plasmon needs ε₁ near −3.5 and a small ε₂.", "From 2.99 eV to 3.67 eV, ε₁ is negative for one polarisation and positive for another, and that is the widest of several such stretches. But to count as hyperbolic it has to be larger in size than ε₂ in both, and no such range is 0.05 eV wide. Within that stretch it comes nearest at 3.20 eV, where ε is −2.9 + 17i across c and 7.6 + 15i along c."]}, "run_times": {"this_property": ["r²SCAN single point with independent-particle optics (10 atoms, 300 k-points, 150-point k-mesh for the optics, 142 bands, k·p interpolation between the k-points): 65 s on 4 vCPUs (AMD EPYC)."]}}